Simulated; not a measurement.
{"formula": "Sc6RuPd5", "space_group": "Cmmm", "property": "electric field gradients and quadrupole couplings", "method": {"name": "r²SCAN", "program": "our DFT code", "known_error": "In our tests on 74 crystals, 83 quadrupole couplings of various elements lay typically 10% from the measured ones, and within 25% four times in five, though small ones can be far off."}, "notes": ["The gradients are for atoms at rest. Vzz is the tensor's principal value of largest size. A coupling is the size of eQVzz/h, for the isotope's tabulated quadrupole moment Q (Stone, IAEA, INDC(NDS)-0833, 2021). A site's number counts its element's sites in the structure's order."], "caution": "Some of these results are doubtful; see the notes after them.", "structure": {"cell": {"a": 4.639, "b": 13.903, "c": 6.533}, "sites": [["Sc", "4k", 0, 0, 0.2438], ["Sc", "8n", 0, 0.3363, 0.2471], ["Ru", "2b", 0.5, 0, 0], ["Pd", "2c", 0.5, 0, 0.5], ["Pd", "4i", 0, 0.1672, 0], ["Pd", "4j", 0, 0.1681, 0.5]], "relaxed_in": "r²SCAN", "starting_structure": "a calculated one from the Alexandria database"}, "values": {"sites": {"Sc1": {"Vzz_1e21_V_per_m2": -0.91, "asymmetry": 0.53, "Vzz_axis": "along a", "isotope": "45Sc", "quadrupole_coupling_size_MHz": 4.85, "highest_NQR_line_MHz": 1.01}, "Sc2": {"Vzz_1e21_V_per_m2": -0.65, "asymmetry": 0.22, "Vzz_axis": "along its bonds to Pd and Ru", "isotope": "45Sc", "quadrupole_coupling_size_MHz": 3.48, "highest_NQR_line_MHz": 0.742}, "Ru": {"Vzz_1e21_V_per_m2": 0.86, "asymmetry": 0.21, "isotope": "101Ru", "quadrupole_coupling_size_MHz": 9.58, "highest_NQR_line_MHz": 2.85}, "Pd1": {"Vzz_1e21_V_per_m2": -3.52, "asymmetry": 0.52, "isotope": "105Pd", "quadrupole_coupling_size_MHz": 56.1, "highest_NQR_line_MHz": 16.1}, "Pd2": {"Vzz_1e21_V_per_m2": 1.77, "asymmetry": 0.28, "isotope": "105Pd", "quadrupole_coupling_size_MHz": 28.2, "highest_NQR_line_MHz": 8.32}, "Pd3": {"Vzz_1e21_V_per_m2": null}}}, "ground_state": {"method": "r²SCAN", "program": "our DFT code", "energy_above_hull_meV_per_atom": 11, "magnetic_order": "none"}, "notes_on_the_results": {"notes": ["In 10²¹ V/m², Vzz comes out as −0.49 (asymmetry 0.31) at Pd3. That isn't given as a value, since it changes much with the k-points.", "At Sc2, a coarser mesh of k-points changes the gradient by 5%.", "The gradient at Pd1 and Pd2 is what is left of large parts that cancel. In our repeats of gradients over 0.3 × 10²¹ V/m² that passed our other checks, our DFT code's and VASP's sizes differed by over a quarter at 3 of 36 sites of Pd and 12 of 55 of Pt.", "At Ru, Pd1 and Pd2, a coarser mesh of k-points may change the gradient by up to a quarter, or by 0.04 × 10²¹ V/m² where it is small."]}, "run_times": {"this_property": ["Our DFT code, r²SCAN single point with electric field gradients, 2 runs (12 atoms): 12 s (432 k-points) and 26 s (900 k-points) on 16 vCPUs (AMD EPYC)."]}}